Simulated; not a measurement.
{"material": "amorphous Si₆₈Al₃₂ oxynitride with 68% N", "family": "silicate glasses and oxynitrides", "design": {"base": "Si", "second": "Al", "second_percent": 32, "third": null, "third_percent": 0, "fourth": null, "fourth_percent": 0, "nitrogen": 68}, "nominal_atomic_percent": {"Al": 13.48, "N": 39.35, "O": 18.52, "Si": 28.65}, "method": "One cell of this glass, which learned potentials quenched from the melt and DFT then relaxed. One cell's values scatter about the glass's. Springs kept the hot anions from pairing. So fast a quench leaves more disorder than a real glass has, and the composition may really crystallise or unmix. VASP then calculated the cells in r²SCAN+rVV10 at one k-point, without spin. A cell counts as relaxed if no force is over 0.15 eV/Å. A learned potential proposes how the ions follow a strain or a field, and directions in which it slides are pinned. That can leave one cell's modulus a fifth too high. The moduli are Voigt's averages, an upper bound. Neighbours are counted within 1.32 times the cation's usual distance to its three nearest anions, and their means are over the cations. The mean bond length averages each kind of bond's median. The formation energy is from the elements' crystals and molecules, whose runs had their own cutoff and k-meshes, with no correction. The electrons' responses are plain r²SCAN's. The spectrum is of independent electrons on a finer mesh, with the empty bands raised by HSE06's shift. Tauc's line is fitted where α is 30,000 to 200,000 per cm, and no gap is given where it ends well below the cells' lowest transitions. The index is at 633 nm, from ε∞ in a finite field, with that spectrum's dispersion.", "check_against_measurements": {"summary": "Against measurements on dense films and bulk glasses of oxides and oxynitrides, this method's mean error, and its root-mean-square error in a change, were: density 1% low and 5% (45 cases); Young's modulus 18% low and 21% (29 cases); index 1% high and 3% (34 cases); dielectric constant κ 3% low and 37% (76 cases); Tauc gap 13% low and 23% (31 cases, and 1 with no value). Over amorphous materials of all sorts, they were 1% high and 2% for 50 bond lengths, and 1% high and 13% for 53 coordination numbers. No formation energy or thermal conductivity was compared.", "properties": {"density": {"bar": "met", "least_change_taken_as_resolved": "12%"}, "Young's modulus": {"bar": "missed, with an error in a change of 21% (23% among films), against a bar of 11% and 64% for predicting no change", "least_change_taken_as_resolved": "26%"}, "refractive index": {"bar": "missed, with an error in a change of 4.1% among films, against a bar of 3.5% and 19% for predicting no change", "least_change_taken_as_resolved": "7%"}, "dielectric constant κ": {"bar": "missed, with an error in a change of 37% (45% among films), against a bar of 15% and 90% for predicting no change", "least_change_taken_as_resolved": "45%"}, "Tauc gap": {"bar": "missed, with an error in a change of 23%, against a bar of 9% and 39% for predicting no change", "least_change_taken_as_resolved": "26%"}, "mean bond length": {"bar": "missed, with an error in a change of 2.7% among films, against a bar of 2% and 22% for predicting no change", "least_change_taken_as_resolved": "4%"}, "mean coordination number": {"bar": "missed, with an error in a change of 13% (15% among films), against a bar of 10% and 69% for predicting no change", "least_change_taken_as_resolved": "17%"}}}, "atoms_in_the_cell": {"Al": 14, "N": 40, "O": 19, "Si": 29}, "density_g_per_cm3": 2.85, "youngs_modulus_gpa": 179.644, "mean_coordination": 4.023, "mean_bond_length_angstrom": 1.754, "formation_energy_ev_per_atom": -1.672, "static_dielectric_constant": 7.496, "refractive_index": 1.88, "tauc_gap_ev": 4.659, "bulk_modulus_gpa": 114.953, "shear_modulus_gpa": 72.464, "electronic_dielectric_constant": 3.443, "hse06_gap_between_levels_at_gamma_ev": 3.593, "failures": [], "structure_from_the_learned_potential": {"cubic_cell_side_angstrom": 10.651, "positions_angstrom": {"Al": [[5.981, 9.649, 0.662], [5.188, 5.551, 7.226], [7.486, 3.77, 2.495], [8.947, 5.615, 0.268], [9.075, 1.771, 4.078], [7.873, 8.669, 3.542], [10.535, 2.354, 1.384], [3.564, 8.298, 2.824], [9.35, 10.109, 1.902], [0.724, 8.178, 3.463], [7.961, 4.587, 5.472], [4.563, 5.071, 2.231], [7.158, 1.805, 0.053], [1.121, 0.257, 3.174]], "N": [[10.344, 3.016, 8.365], [3.936, 8.292, 1.014], [1.879, 1.814, 3.852], [3.534, 0.104, 5.272], [1.025, 1.088, 6.54], [9.105, 7.389, 0.591], [10.536, 9.768, 0.58], [7.658, 10.022, 7.837], [0.724, 3.718, 2.34], [3.884, 7.554, 9.294], [8.861, 4.752, 1.9], [1.335, 7.376, 10.472], [3.5, 2.55, 5.968], [1.343, 1.62, 0.508], [5.74, 1.564, 7.44], [4.953, 4.26, 8.585], [2.409, 4.674, 4.295], [2.733, 8.636, 7.059], [7.185, 7.229, 2.656], [5.42, 7.398, 7.018], [0.957, 9.792, 4.83], [7.321, 8.961, 5.28], [7.422, 2.562, 9.079], [9.989, 1.06, 2.657], [4.096, 2.643, 0.045], [9.418, 4.95, 6.57], [9.085, 0.674, 5.474], [7.565, 9.615, 1.808], [6.446, 2.556, 1.575], [4.481, 6.517, 3.411], [7.032, 6.2, 5.106], [6.256, 0.325, 10.159], [2.459, 7.722, 4.379], [8.609, 4.922, 9.318], [3.736, 5.5, 6.158], [8.053, 7.203, 7.512], [2.432, 4.426, 10.148], [6.406, 7.946, 0.002], [4.802, 5.526, 0.498], [6.888, 4.475, 7.041]], "O": [[9.657, 8.891, 3.247], [9.977, 8.439, 9.011], [3.756, 3.461, 2.473], [9.677, 9.32, 6.685], [2.32, 9.898, 10.071], [0.224, 0.467, 8.961], [6.13, 4.735, 3.068], [2.265, 2.098, 8.715], [1.397, 3.93, 6.64], [0.644, 5.637, 8.472], [1.862, 9.397, 2.53], [4.933, 9.813, 8.076], [0.091, 5.247, 0.392], [9.135, 2.419, 0.193], [5.693, 1.141, 4.701], [4.874, 9.338, 3.444], [4.349, 0.929, 2.378], [0.371, 6.512, 2.854], [8.17, 3.269, 4.176]], "Si": [[4.189, 4.33, 10.075], [1.278, 5.692, 9.969], [8.266, 5.493, 7.762], [0.112, 4.461, 7.458], [2.453, 9.071, 5.544], [6.243, 6.305, 3.639], [8.114, 10.131, 6.183], [2.823, 4.126, 5.901], [3.267, 6.183, 4.641], [4.899, 7.19, 0.015], [8.776, 8.651, 8.022], [8.944, 3.208, 9.342], [0.969, 0.107, 10.383], [6.218, 3.186, 8.077], [4.637, 0.206, 3.833], [10.421, 8.202, 10.561], [7.615, 7.902, 1.174], [6.883, 7.522, 6.212], [4.211, 8.353, 7.777], [2.325, 1.399, 5.434], [10.52, 5.164, 2.134], [4.756, 1.385, 6.078], [6.172, 0.12, 8.467], [2.414, 2.642, 10.256], [10.586, 10.549, 5.947], [2.757, 8.359, 10.358], [0.798, 1.726, 8.118], [4.752, 2.307, 1.576], [2.107, 3.403, 3.226]]}}, "structure_relaxed_by_dft": {"cubic_cell_side_angstrom": 10.622, "positions_angstrom": {"Al": [[5.87, 9.584, 0.665], [5.177, 5.537, 7.221], [7.469, 3.752, 2.494], [8.926, 5.603, 0.266], [9.061, 1.773, 4.079], [7.833, 8.649, 3.525], [10.497, 2.353, 1.38], [3.546, 8.29, 2.811], [9.304, 10.087, 1.899], [0.716, 8.156, 3.465], [7.945, 4.589, 5.451], [4.551, 5.044, 2.245], [7.142, 1.761, 0.056], [1.114, 0.244, 3.147]], "N": [[10.319, 3.022, 8.347], [3.994, 8.334, 1.0], [1.879, 1.796, 3.83], [3.508, 0.084, 5.262], [1.007, 1.088, 6.515], [9.093, 7.372, 0.6], [10.512, 9.752, 0.594], [7.64, 10.0, 7.84], [0.729, 3.706, 2.327], [3.881, 7.535, 9.265], [8.844, 4.731, 1.891], [1.359, 7.366, 10.463], [3.49, 2.532, 5.955], [1.336, 1.621, 0.504], [5.725, 1.558, 7.427], [4.954, 4.262, 8.577], [2.41, 4.655, 4.28], [2.689, 8.595, 7.054], [7.149, 7.213, 2.618], [5.403, 7.373, 6.992], [0.946, 9.752, 4.815], [7.284, 8.956, 5.262], [7.397, 2.54, 9.055], [9.959, 1.057, 2.658], [4.082, 2.642, 0.053], [9.396, 4.948, 6.545], [9.052, 0.675, 5.469], [7.519, 9.602, 1.794], [6.44, 2.532, 1.576], [4.468, 6.504, 3.4], [7.047, 6.206, 5.072], [6.171, 0.315, 10.145], [2.452, 7.699, 4.372], [8.574, 4.903, 9.293], [3.739, 5.479, 6.143], [8.036, 7.192, 7.492], [2.422, 4.418, 10.117], [6.42, 7.915, 10.563], [4.778, 5.52, 0.516], [6.864, 4.466, 7.009]], "O": [[9.619, 8.864, 3.236], [9.973, 8.41, 8.994], [3.754, 3.432, 2.475], [9.649, 9.288, 6.674], [2.321, 9.888, 10.035], [0.21, 0.468, 8.932], [6.119, 4.716, 3.069], [2.267, 2.089, 8.682], [1.391, 3.912, 6.619], [0.643, 5.645, 8.441], [1.881, 9.358, 2.521], [4.9, 9.796, 7.996], [0.092, 5.243, 0.381], [9.106, 2.394, 0.193], [5.678, 1.121, 4.697], [4.87, 9.29, 3.46], [4.343, 0.902, 2.37], [0.389, 6.496, 2.846], [8.154, 3.269, 4.18]], "Si": [[4.177, 4.325, 10.058], [1.287, 5.692, 9.936], [8.241, 5.488, 7.742], [0.112, 4.464, 7.434], [2.44, 9.044, 5.534], [6.23, 6.296, 3.617], [8.074, 10.114, 6.18], [2.821, 4.11, 5.887], [3.26, 6.166, 4.633], [4.915, 7.167, 10.618], [8.761, 8.629, 8.017], [8.913, 3.191, 9.318], [0.961, 0.115, 10.35], [6.204, 3.18, 8.055], [4.621, 0.186, 3.83], [10.408, 8.186, 10.548], [7.595, 7.902, 1.146], [6.864, 7.512, 6.191], [4.183, 8.323, 7.737], [2.308, 1.392, 5.415], [10.499, 5.148, 2.129], [4.735, 1.362, 6.077], [6.136, 0.113, 8.457], [2.408, 2.634, 10.225], [10.55, 10.509, 5.93], [2.776, 8.358, 10.328], [0.793, 1.728, 8.089], [4.751, 2.28, 1.57], [2.107, 3.384, 3.215]]}}, "run_times": ["melt and quench on the learned potential PET-MAD-S 1.6, 6 runs (97 to 102 atoms): 6,593 to 8,324 s each on 4 vCPUs (AMD EPYC).", "r²SCAN+rVV10 relaxation in VASP, 6 runs (97 to 102 atoms): 225 to 381 s each on 16 vCPUs (AMD EPYC, Intel Xeon).", "r²SCAN response to a field in VASP, 4 runs (97 to 102 atoms): 371 to 1,039 s each on 16 vCPUs (AMD EPYC, Intel Xeon).", "r²SCAN+rVV10 force constants in VASP, 4 runs (97 to 102 atoms): 329 to 453 s each on 16 vCPUs (AMD EPYC, Intel Xeon).", "r²SCAN+rVV10 elastic constants in VASP, 6 runs (97 to 102 atoms): 447 to 758 s each on 16 vCPUs (AMD EPYC, Intel Xeon).", "HSE06 levels in VASP, 4 runs (97 to 102 atoms): 77 to 129 s each on 16 vCPUs (AMD EPYC, Intel Xeon).", "r²SCAN optical spectrum in VASP, 4 runs (97 to 102 atoms): 241 to 420 s each on 16 vCPUs (AMD EPYC, Intel Xeon)."]}